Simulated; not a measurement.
{"formula": "Li3CoMnO5", "space_group": "C2/m", "property": "Bader charges", "method": {"name": "r²SCAN+U (U = 2.3 eV on Co and 1.7 eV on Mn), with Bader's analysis of the density", "program": "our DFT code", "known_error": "In our tests on over 100 crystals, our DFT code's and VASP's mean charges of an element differed by 0.01 e in the median, and by about 0.3 e at most, in perchlorates, where our DFT code's match a calculation with all the electrons."}, "notes": ["Sites are numbered by element in the order of the structure's list, and are given only where an element's atoms differ by 0.05 e or more.", "A Bader charge is not an oxidation state: in a salt it's usually smaller, and in an alloy it also counts how the atoms share the space.", "Our own script averages the atoms' charges, and gives any maximum of the density on a bond between two like atoms of a non-metal or metalloid to those atoms.", "The remaining notes are on the crystal's structure and ground state.", "In our tests on oxides, the gap in r²SCAN with a U missed measured ones by 0.5 eV on average, and was about as often too wide as too narrow.", "r²SCAN+U can choose the wrong magnetic order, or give one to a crystal that really has none."], "caution": "The crystal's structure or ground state is in some doubt; see the notes after the results.", "structure": {"cell": {"a": 4.886, "b": 14.112, "c": 4.975, "beta": 108.9}, "sites": [["Li", "2a", 0, 0, 0], ["Li", "2d", 0, 0.5, 0.5], ["Li", "4g", 0, 0.199, 0], ["Li", "4g", 0, 0.4031, 0], ["Co", "4h", 0, 0.3006, 0.5], ["Mn", "4h", 0, 0.0996, 0.5], ["O", "4i", 0.2192, 0, 0.7283], ["O", "8j", 0.2415, 0.1988, 0.7188], ["O", "8j", 0.2475, 0.1065, 0.2759]], "relaxed_in": "r²SCAN+U (U = 2.3 eV on Co and 1.7 eV on Mn)", "starting_structure": "a calculated one from the Materials Project"}, "values": {"mean_charges_e": {"Li": 0.9, "Co": 1.47, "Mn": 1.98, "O": -1.23}, "charges_of_unlike_sites_e": {"O1": -1.27, "O2": -1.19, "O3": -1.25}, "mean_basin_volumes_Å3": {"Li": 2.8, "Co": 7.1, "Mn": 6.5, "O": 11.8}}, "ground_state": {"method": "r²SCAN+U", "program": "our DFT code", "energy_above_hull_meV_per_atom": 18, "magnetic_order": "antiferromagnetic", "kind_of_order_is_decided_in_this_method": false}, "notes_on_the_results": {"notes": ["The remaining notes are on the crystal's structure and ground state.", "The magnetic order is undecided, since the lowest states are too close to rank with confidence.", "The gap depends on the order: in r²SCAN+U and on the same k-points, another state, with a net moment of 3.0 μB per formula unit, has a gap that is 0.25 eV narrower."]}, "run_times": {"this_property": ["Our DFT code, r²SCAN+U single point with Bader charges (40 atoms, 160 k-points, spin-polarised): 1.9 min on 16 vCPUs (Intel Xeon)."]}}